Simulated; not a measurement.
{"formula": "Cs2CeInBr6", "space_group": "Pmmn", "property": "magnetic ordering temperature, exchange couplings and magnons", "method": {"name": "r²SCAN+U (U = 1 eV on Ce) fit to collinear orders' energies, with a classical Monte Carlo", "program": "The DFT code and UppASD 6.0.2", "known_error": "Our tests had too few crystals with such spins to give its error."}, "notes": ["These values belong to the calculated collinear order, which may well not be the real one, and another order would have others.", "The couplings are from the energies of collinear orders, with the relaxed crystal held. 13 runs were made, in cells of up to 40 atoms. The k-meshes have 8 to 18 points.", "The Curie–Weiss temperature is much rougher than an ordering temperature, and can have the wrong sign where couplings compete.", "With the same couplings, quantum spins S would have mean-field and Curie–Weiss temperatures (S + 1)/S times as large as these classical ones.", "With a U the couplings and magnons may still be too strong. Classical spins order too low, which can hide that in the temperature.", "The remaining notes are on the crystal's structure and ground state.", "In our tests on UO₂, CeO₂ and CeF₃, the gap in r²SCAN+U was about 1 to 3 eV too narrow (against the measured gaps in Chen and Kaltsoyannis, J. Phys. Chem. C 126, 11426, 2022; Lukens et al., Chemical Science, 2023; and Itoh et al., Journal of Luminescence, 2009).", "r²SCAN+U can choose the wrong magnetic order, or give one to a crystal that really has none."], "caution": "Some of these results are doubtful; see the notes after them.", "structure": {"origin_choice": 2, "cell": {"a": 8.235, "b": 12.038, "c": 9.044}, "sites": [["Cs", "4e", 0.25, 0.5287, 0.2005], ["Ce", "2a", 0.25, 0.25, 0.7835], ["In", "2b", 0.25, 0.75, 0.7154], ["Br", "4e", 0.25, 0.0087, 0.7938], ["Br", "4f", 0.0059, 0.25, 0.0191], ["Br", "4f", 0.5114, 0.25, 0.5712]], "relaxed_in": "r²SCAN+U (U = 1 eV on Ce)", "starting_structure": "a calculated one from the Alexandria database"}, "values": {"curie_temperature_K": null}, "ground_state": {"method": "r²SCAN+U", "program": "dft", "energy_above_hull_meV_per_atom": 40, "magnetic_order": "ferromagnetic", "kind_of_order_is_decided_in_this_method": false}, "notes_on_the_results": {"notes": ["The fit is too poor for any of the figures below to be given as a value. Such a misfit comes from couplings of more than two spins, from orbitals that are filled differently in different orders, or from longer couplings than could be fitted.", "They are fitted to E = −Σ J e·e over pairs of unit vectors, so a positive J favours parallel spins. There are 4 couplings, out to 9.0 Å, which take in those of longer bonds. Of the couplings, 3 are too small to tell from none, and taken as none. The fit misses the energies by 0.04 meV per spin, where those energies span 0.18 meV per spin. The spins are Ce 1.0 μB, by the orders' net moments. Spin–orbit coupling is left out, and the functional describes the f moments of Ce badly, so what follows may be far from the truth.", "The chief couplings in meV, each with the first atom's number of such neighbours: Ce–Ce −0.05 (2 at 9.04 Å).", "All of one atom's couplings add up to: Ce −0.10 meV.", "Cooled in UppASD, the model ends in a spiral or canted state, 0.10 meV per spin below this order. In that state the Ce–Ce pairs at 9.04 Å that are parallel in this order have a mean cosine of −1.00.", "In a classical Monte Carlo (UppASD) it is disordered even at a twenty-fifth of the 0.39 K of mean field, so no ordering temperature or magnons are given. Its couplings of over a twentieth of the strongest join the spins only into chains. The Curie–Weiss temperature is −0.39 K for these classical spins.", "The remaining notes are on the crystal's structure and ground state.", "The magnetic order is undecided, since the lowest states are too close to rank with confidence. The spins lie 8.2 Å or more apart and hardly couple, so they would be paramagnetic at all but the lowest temperatures."]}, "run_times": {"this_property": ["r²SCAN+U single point, 2 runs (20 atoms, 18 k-points, spin-polarised): 3.8 to 4.2 min each on 4 vCPUs (Intel Xeon).", "r²SCAN+U single point, 11 runs (40 atoms, spin-polarised): from 69 s to 2.5 min (both of those: 8 k-points) on 16 vCPUs (Intel Xeon), summing to 22 min.", "UppASD, classical Heisenberg Monte Carlo temperature scan with the model's ground state (2 spins and 2 couplings per cell, supercells of some thousands of spins): 28 s on 16 vCPUs (AMD EPYC).", "Together these used 6.5 vCPU-hours."]}}